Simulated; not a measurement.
{"formula": "ScMn6Ge6", "space_group": "P6/mmm", "property": "altermagnetism and spin splitting", "method": {"name": "r²SCAN", "program": "dft", "known_error": "Its classing of a given order agreed with a second analysis for all 137 antiferromagnets in our tests, so it is as sure as the calculated order and structure."}, "notes": ["The remaining notes are on the crystal's structure and ground state.", "r²SCAN can give a metal moments that are too large, or that the real one lacks, and can choose the wrong order."], "values": {"is_altermagnet": false, "largest_spin_moment_within_a_sphere_μB": 2.42, "best_other_order_less_best_altermagnet_meV_per_magnetic_atom": -198}, "measured": ["Measured: ordered moment 1.94 μB (for Mn, 300 K, neutron powder diffraction).", "Measured: ordered moment 2.12 μB (for Mn, 1.5 K, neutron powder diffraction)."], "structure": {"cell": {"a": 5.125, "c": 8.086}, "sites": [["Sc", "1a", 0, 0, 0], ["Mn", "6i", 0.5, 0, 0.2502], ["Ge", "2c", "1/3", "2/3", 0], ["Ge", "2d", "1/3", "2/3", 0.5], ["Ge", "2e", 0, 0, 0.3388]], "relaxed_in": "r²SCAN", "starting_structure": "a measured one from the Crystallography Open Database"}, "ground_state": {"method": "r²SCAN", "program": "dft", "energy_above_hull_meV_per_atom": 3, "magnetic_order": "antiferromagnetic"}, "notes_on_the_results": {"notes": ["In the calculated order, spins are parallel out to 2.56 Å, and opposed in half of the Mn–Mn pairs at 4.04 Å and in none at 4.44 Å. The real crystal's pattern can be another.", "It isn't an altermagnet, since a translation takes one spin's atoms to the other's, which makes the two spins' bands the same at every k-point. Of the orders that were searched, the best altermagnet lies 198 meV per Mn higher. That compares the best order of each sort on the structure and k-points of the search's rougher runs, and so leaves out what each gains by relaxing."]}}